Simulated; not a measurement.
{"formula": "Ba3GeO4", "space_group": "Pmn2_1", "property": "electronic permittivity and Born charges", "method": {"name": "HSE06 perturbation theory, with the ions held, on the structure from r²SCAN", "program": "dft", "known_error": "In our tests of HSE06 on 19 crystals without moments, the electronic permittivity was typically 2% from the measured one, and at worst 35% too low."}, "notes": ["The indices and the reflectance, at normal incidence, hold well below the gap and above the vibrations, and the polarisability is by Clausius and Mossotti's relation. A single permittivity is a mean over directions, and the single index and the reflectance follow from the mean electronic permittivity. The principal indices are listed lowest first, and the birefringence is their spread.", "Tensors have x along a and y in the plane of a and b, and a Born tensor is that of the atom at its site's listed position, with a row for each direction of the field. An element's sites are numbered in the structure's order.", "The remaining notes are on the crystal's structure and ground state.", "The gap in r²SCAN is typically 20 to 30% too narrow, by our tests."], "caution": "Some of these results are doubtful; see the notes after them.", "structure": {"cell": {"a": 11.171, "b": 5.403, "c": 5.411}, "sites": [["Ba", "2a", 0, 0.2522, 0], ["Ba", "4b", 0.2497, 0.2504, 0.5035], ["Ge", "2a", 0, 0.7278, 0.5251], ["O", "2a", 0, 0.3963, 0.4919], ["O", "2a", 0, 0.7602, 0.8564], ["O", "4b", 0.2301, 0.2546, 0.0121]], "relaxed_in": "r²SCAN", "starting_structure": "a calculated one from the Alexandria database"}, "values": {"electronic_permittivity": 3.88, "refractive_index": 1.97, "principal_refractive_indices": [1.935, 1.935, 2.04], "birefringence": 0.105, "reflectance_below_the_gap": 0.107, "electronic_polarisability_Å3_per_formula_unit": 19.1, "electronic_permittivity_tensor": [[4.16, 0, 0], [0, 3.74, 0], [0, 0, 3.74]], "born_charges_e": [{"site": "Ba1", "mean": 2.75, "tensor": [[3.22, 0, 0], [0, 2.51, 0.04], [0, 0.03, 2.51]]}, {"site": "Ba2", "mean": 2.71, "tensor": [[2.32, -0.03, -0.02], [-0.1, 2.9, 0.02], [-0.14, 0, 2.9]]}, {"site": "Ge", "mean": 1.76, "tensor": [[1.55, 0, 0], [0, 1.85, 0.26], [0, 0.28, 1.88]]}, {"site": "O1", "mean": -2.15, "tensor": [[-1.63, 0, 0], [0, -3.02, -0.01], [0, -0.34, -1.81]]}, {"site": "O2", "mean": -2.17, "tensor": [[-1.63, 0, 0], [0, -1.82, -0.29], [0, 0, -3.05]]}, {"site": "O3", "mean": -2.8, "tensor": [[-3.08, 0.04, 0.05], [-0.05, -2.66, 0.01], [-0.09, 0.01, -2.66]]}]}, "ground_state": {"method": "r²SCAN", "program": "dft", "energy_above_hull_meV_per_atom": 127, "magnetic_order": "none"}, "notes_on_the_results": {"notes": ["The structure's stability wasn't tested in HSE06. In r²SCAN a vibration at Γ is imaginary, at 57i cm⁻¹."]}, "run_times": {"this_property": ["HSE06 single point (16 atoms, 18 k-points): 21 s on 16 vCPUs (AMD EPYC).", "HSE06 DFPT permittivity and Born charges with their ground state (16 atoms, 18 k-points): 11 min on 16 vCPUs (AMD EPYC).", "Together these used 3.1 vCPU-hours."]}}